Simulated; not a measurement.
{"material": "amorphous SiO₂/largely crystalline HfO₂ with an oxide layer of 75% Ti and 25% Ce", "family": "dipole layers between amorphous silica and largely crystalline hafnia", "design": {"dopant": "Ti", "codopant": "Ce", "share": 25}, "added_cations_1e14_per_cm2": {"Ce": 1.81, "Ti": 5.44}, "method": "Learned potentials made this structure. NEP89 quenched the two films, and PET-MAD relaxed them, and then, with every mass set to 25 u, melted the middle of the stack at 5000 K, held it at 3200 K for 4.5 ps, cooled it to 1400 K in 9 ps and then to 100 K, and relaxed it. r²SCAN at 500 eV (PAW, Γ point, dipole correction) then relaxed it for up to 12 steps, towards 0.12 eV/Å. Atoms tagged 0 stayed where the potentials put them, and those tagged 2 moved as one body. The undoped stacks' and crystalline oxides' values were calculated beforehand in the DFT code, with the same PAW files. A threshold shift is the vacuum step of a blank, which is the same stack with a layer of HfO₂, less this stack's.", "check_against_measurements": "This method missed its check: for six elements, differences between mean shifts were 0.32 V off, where 0.25 was allowed and predicting no change gives 0.44. That supports a large change's direction, and not its size. The other quantities are unchecked. No measured shift was compared for Ce. Measured with Ti alone, in other stacks: about +0.25 V for 1 nm of its oxide (Maeng et al., Applied Physics Letters 96, 082905, 2010).", "limits": "There is no silicon channel, gate metal or fixed charge, and the layer was put at the interface by hand. The potentials have no explicit long-range electrostatics. PET-MAD's energies favour large dipoles more than r²SCAN's do, so it probably exaggerates differences between layers. The slab's free faces can set its gap. The melt's height is fixed by an assumed volume for each oxide, which the added thickness mostly repeats.", "note": "This is one small glass. Its step scatters from glass to glass by 0.6 to 1.2 V, depending on the layer, so only the mean of many is a prediction. A state's shares are as the DFT code divides it among the atoms, and another division would give other shares.", "zero_of_the_shifts": "The blank only adds HfO₂ to HfO₂, which should shift nothing, yet its vacuum step lies 0.26 ± 0.05 V from that of the stack with no layer, for an unknown cause. So the zero of these shifts is unsure by about that much, and those from the blank were mostly more negative than the measured ones.", "threshold_shift_of_all_cells_V": {"mean": -0.278, "standard_error": 0.061, "cells": 122, "mean_from_the_stack_with_no_layer": -0.015}, "r2SCAN": {"vacuum_step_hafnia_less_silica_eV": -2.362, "slab_gap_eV": 1.511, "highest_filled_state_shares": {"O": 0.9, "Si": 0.0, "Hf": 0.04, "Ti": 0.01, "Ce": 0.05}, "lowest_empty_state_shares": {"O": 0.04, "Si": 0.0, "Hf": 0.0, "Ti": 0.0, "Ce": 0.96}, "threshold_shift_V": 0.744, "largest_force_left_eV_per_angstrom": 0.054, "dopants": {"Ce": {"effective_coordination_number": 4.96, "oxygen_bond_angstrom": 2.237, "share_of_its_oxygens_on_Si": 0.18, "share_of_its_oxygens_on_Hf": 0.64}, "Ti": {"effective_coordination_number": 4.07, "oxygen_bond_angstrom": 1.848, "share_of_its_oxygens_on_Si": 0.26, "share_of_its_oxygens_on_Hf": 0.42}}, "Si_O_Si_bridges": 45, "oxygens_on_one_Si": 6, "O_O_bonds": 0}, "structure_from_the_learned_potentials": {"cell_angstrom": [10.5, 10.5, 29.0], "elements": "O O O O Si O Si O O O O O Si O O Si Si Si O Si Si O O O Si O Si O O Si O O O Si O O O O O Si Si O O Si O O O O O Si Si O O O O O O Si Si O Si O O O Si Si O O Si O O Si O O Hf Hf O O O O O O O O O Hf Hf O Hf O Hf Hf Hf Hf O O Hf O Hf O O O O O O O O Hf Hf O Hf Hf Hf O O O Hf O O O O O O Hf O Hf O O O O O O Hf Hf O O O Hf O O O O Hf Hf O O Ti O O Ti O O Ti O O O Ce Ti O Ti Ti O O Ce O O O O", "tags": "101100001101111010111001000011101101111100010001011101000000111001010010112112121122211212111222212212111212222211222221211211111212212111122212111111111111111111111111", "positions_angstrom": [[3.46, 1.01, 12.658], [8.443, 6.073, 7.729], [4.735, 7.958, 10.464], [3.882, 10.231, 18.077], [9.724, 2.888, 8.21], [2.887, 0.908, 7.915], [4.263, 3.494, 6.883], [10.034, 6.24, 5.719], [0.827, 9.176, 9.999], [5.7, 10.098, 11.791], [4.219, 4.968, 6.216], [9.068, 6.417, 10.318], [3.389, 1.813, 9.185], [4.557, 5.379, 10.325], [7.939, 4.34, 14.739], [7.697, 0.242, 5.74], [1.993, 4.152, 12.982], [8.454, 5.959, 6.096], [6.749, 1.893, 10.636], [2.125, 6.717, 11.818], [4.458, 5.157, 11.945], [3.634, 6.554, 8.078], [2.22, 6.694, 5.913], [1.336, 2.696, 12.733], [1.938, 1.7, 6.828], [7.77, 4.581, 5.506], [6.352, 8.117, 6.0], [4.83, 7.526, 5.855], [7.597, 4.269, 9.596], [5.936, 0.532, 10.46], [8.413, 3.351, 11.895], [3.028, 2.708, 6.127], [8.911, 8.816, 8.888], [8.762, 5.35, 9.151], [8.655, 2.882, 7.023], [9.102, 2.081, 9.497], [4.076, 7.165, 18.306], [3.586, 6.438, 12.504], [2.308, 1.909, 10.393], [2.066, 1.427, 11.974], [7.491, 9.409, 8.383], [9.236, 10.458, 5.297], [0.541, 7.594, 7.814], [0.575, 9.198, 11.61], [6.641, 9.567, 5.268], [3.904, 3.24, 8.475], [10.012, 4.357, 8.845], [6.73, 9.936, 9.639], [6.643, 8.289, 7.583], [3.89, 6.734, 9.692], [8.002, 2.887, 10.41], [0.95, 0.202, 12.059], [7.672, 0.173, 7.374], [0.091, 6.899, 14.874], [0.144, 10.117, 7.581], [0.609, 8.67, 5.413], [5.844, 3.1, 6.712], [0.024, 8.908, 8.662], [0.727, 7.261, 6.214], [7.322, 1.73, 5.188], [8.647, 7.261, 11.663], [1.264, 5.371, 12.129], [2.36, 6.845, 10.223], [1.306, 0.767, 5.656], [0.179, 10.134, 5.951], [5.682, 8.405, 11.772], [0.671, 2.4, 7.629], [5.924, 5.089, 12.585], [3.73, 6.478, 6.48], [7.495, 7.1, 5.454], [4.586, 0.924, 9.752], [7.357, 3.101, 6.094], [9.443, 5.365, 20.219], [3.416, 0.021, 15.253], [7.342, 7.134, 23.384], [10.262, 1.925, 18.363], [9.43, 8.956, 20.176], [8.49, 1.885, 23.812], [1.518, 5.904, 17.079], [8.816, 3.636, 21.999], [6.176, 2.416, 13.464], [5.942, 1.579, 16.166], [3.239, 5.381, 23.809], [0.842, 3.632, 21.806], [0.803, 8.884, 23.764], [7.91, 0.08, 19.938], [7.912, 0.139, 16.348], [8.491, 8.883, 23.812], [2.856, 3.803, 19.719], [6.09, 3.637, 21.799], [10.471, 9.068, 18.081], [5.44, 5.51, 18.102], [8.154, 7.129, 19.728], [7.342, 3.635, 23.385], [3.245, 8.888, 23.808], [6.049, 8.886, 23.753], [4.681, 8.887, 22.279], [5.274, 5.894, 16.132], [9.933, 8.885, 22.29], [3.244, 1.885, 23.808], [6.691, 3.881, 17.499], [3.561, 3.635, 21.991], [9.256, 9.246, 16.457], [9.379, 5.17, 16.496], [1.685, 5.554, 19.689], [3.566, 7.135, 21.999], [1.205, 3.349, 18.561], [4.681, 1.887, 22.278], [7.345, 0.133, 23.385], [0.8, 1.886, 23.767], [9.933, 1.886, 22.291], [2.095, 3.633, 23.389], [5.496, 8.747, 18.49], [7.408, 7.2, 15.129], [8.814, 7.138, 21.994], [6.045, 5.386, 23.756], [2.095, 7.135, 23.389], [6.092, 7.133, 21.797], [0.844, 7.138, 21.805], [6.924, 5.328, 19.722], [3.565, 0.137, 21.992], [1.16, 0.515, 18.636], [1.554, 8.123, 12.352], [2.1, 0.134, 23.39], [3.218, 7.534, 15.239], [2.889, 7.115, 19.913], [6.679, 10.407, 18.059], [9.493, 1.928, 20.234], [1.692, 8.65, 19.534], [0.797, 5.389, 23.757], [4.224, 5.366, 20.194], [8.487, 5.387, 23.808], [4.678, 5.384, 22.281], [2.733, 10.426, 19.729], [6.049, 1.888, 23.752], [4.229, 8.903, 20.228], [6.906, 1.952, 19.694], [7.921, 3.68, 20.027], [6.942, 8.834, 20.012], [8.818, 0.135, 21.999], [0.843, 0.134, 21.809], [6.092, 0.134, 21.799], [0.088, 5.275, 18.322], [9.929, 5.388, 22.284], [1.525, 8.941, 16.847], [3.616, 1.854, 20.038], [5.541, 7.371, 15.135], [6.759, 7.177, 18.17], [5.259, 8.717, 16.366], [7.134, 3.812, 13.14], [9.578, 8.603, 11.853], [9.124, 0.218, 18.369], [8.226, 3.729, 16.506], [9.109, 3.688, 18.37], [3.518, 3.919, 12.385], [9.001, 1.981, 16.491], [5.264, 1.869, 17.959], [3.221, 9.125, 16.279], [9.695, 7.155, 18.379], [8.874, 6.229, 14.785], [1.748, 6.347, 15.383], [2.003, 4.719, 14.504], [4.093, 3.834, 18.161], [5.143, 0.526, 14.003], [7.131, 7.779, 11.457], [5.318, 8.189, 13.347], [8.754, 6.259, 12.93], [7.061, 10.328, 14.628]]}, "structure_after_r2SCAN": {"cell_angstrom": [10.5, 10.5, 29.0], "elements": "O O O O Si O Si O O O O O Si O O Si Si Si O Si Si O O O Si O Si O O Si O O O Si O O O O O Si Si O O Si O O O O O Si Si O O O O O O Si Si O Si O O O Si Si O O Si O O Si O O Hf Hf O O O O O O O O O Hf Hf O Hf O Hf Hf Hf Hf O O Hf O Hf O O O O O O O O Hf Hf O Hf Hf Hf O O O Hf O O O O O O Hf O Hf O O O O O O Hf Hf O O O Hf O O O O Hf Hf O O Ti O O Ti O O Ti O O O Ce Ti O Ti Ti O O Ce O O O O", "tags": "101100001101111010111001000011101101111100010001011101000000111001010010112112121122211212111222212212111212222211222221211211111212212111122212111111111111111111111111", "positions_angstrom": [[3.319, 0.978, 12.587], [8.443, 6.073, 7.729], [4.632, 7.954, 10.458], [3.614, 10.302, 18.028], [9.724, 2.888, 8.21], [2.887, 0.908, 7.915], [4.263, 3.494, 6.883], [10.034, 6.24, 5.719], [0.809, 9.147, 10.011], [5.632, 10.098, 11.774], [4.219, 4.968, 6.216], [8.999, 6.419, 10.31], [3.353, 1.829, 9.182], [4.463, 5.362, 10.331], [7.714, 4.355, 14.706], [7.697, 0.242, 5.74], [1.857, 4.125, 12.952], [8.454, 5.959, 6.096], [6.739, 1.87, 10.599], [2.014, 6.688, 11.794], [4.336, 5.132, 11.941], [3.634, 6.554, 8.078], [2.22, 6.694, 5.913], [1.202, 2.671, 12.691], [1.938, 1.7, 6.828], [7.77, 4.581, 5.506], [6.352, 8.117, 6.0], [4.83, 7.526, 5.855], [7.588, 4.248, 9.58], [5.899, 0.527, 10.442], [8.352, 3.327, 11.896], [3.028, 2.708, 6.127], [8.907, 8.832, 8.911], [8.748, 5.339, 9.139], [8.655, 2.882, 7.023], [9.114, 2.078, 9.503], [3.771, 7.207, 18.222], [3.46, 6.402, 12.505], [2.216, 1.92, 10.348], [1.927, 1.418, 11.906], [7.491, 9.409, 8.383], [9.236, 10.458, 5.297], [0.541, 7.594, 7.814], [0.479, 9.175, 11.602], [6.641, 9.567, 5.268], [3.904, 3.24, 8.475], [10.012, 4.357, 8.845], [6.664, 9.92, 9.612], [6.643, 8.289, 7.583], [3.813, 6.719, 9.684], [7.99, 2.867, 10.392], [0.826, 0.19, 12.031], [7.672, 0.173, 7.374], [-0.121, 6.868, 14.839], [0.144, 10.117, 7.581], [0.609, 8.67, 5.413], [5.844, 3.1, 6.712], [0.024, 8.908, 8.662], [0.727, 7.261, 6.214], [7.322, 1.73, 5.188], [8.538, 7.266, 11.63], [1.142, 5.347, 12.102], [2.278, 6.81, 10.207], [1.306, 0.767, 5.656], [0.179, 10.134, 5.951], [5.576, 8.413, 11.744], [0.671, 2.4, 7.629], [5.803, 5.073, 12.577], [3.73, 6.478, 6.48], [7.495, 7.1, 5.454], [4.527, 0.952, 9.804], [7.357, 3.101, 6.094], [9.05, 5.413, 20.156], [3.173, 0.038, 15.208], [6.865, 7.186, 23.325], [9.942, 1.969, 18.319], [9.06, 9.008, 20.114], [8.013, 1.937, 23.753], [1.249, 5.878, 17.049], [8.339, 3.688, 21.94], [6.042, 2.385, 13.374], [5.778, 1.652, 16.078], [2.763, 5.433, 23.75], [0.365, 3.684, 21.747], [0.326, 8.936, 23.706], [7.563, 0.133, 19.848], [7.684, 0.168, 16.287], [8.014, 8.935, 23.753], [2.537, 3.849, 19.641], [5.614, 3.689, 21.74], [10.188, 9.117, 18.038], [5.129, 5.556, 18.03], [7.83, 7.19, 19.654], [6.866, 3.687, 23.326], [2.769, 8.94, 23.749], [5.573, 8.938, 23.694], [4.205, 8.939, 22.22], [5.025, 5.903, 16.058], [9.457, 8.937, 22.231], [2.768, 1.937, 23.749], [6.418, 3.907, 17.523], [3.084, 3.687, 21.932], [9.021, 9.274, 16.397], [9.086, 5.21, 16.465], [1.338, 5.599, 19.669], [3.089, 7.187, 21.94], [0.89, 3.384, 18.527], [4.204, 1.939, 22.22], [6.868, 0.185, 23.326], [0.324, 1.938, 23.708], [9.456, 1.938, 22.232], [1.618, 3.685, 23.33], [5.182, 8.794, 18.431], [7.198, 7.224, 15.104], [8.338, 7.19, 21.935], [5.568, 5.438, 23.697], [1.618, 7.187, 23.331], [5.615, 7.185, 21.738], [0.367, 7.19, 21.746], [6.544, 5.403, 19.691], [3.088, 0.189, 21.933], [0.853, 0.568, 18.576], [1.436, 8.085, 12.344], [1.623, 0.186, 23.332], [2.923, 7.533, 15.166], [2.556, 7.161, 19.819], [6.385, 10.432, 17.968], [9.095, 1.966, 20.168], [1.356, 8.712, 19.522], [0.321, 5.441, 23.698], [3.855, 5.428, 20.135], [8.011, 5.439, 23.75], [4.202, 5.436, 22.222], [2.426, 10.475, 19.647], [5.572, 1.94, 23.693], [3.878, 8.936, 20.158], [6.524, 1.991, 19.599], [7.535, 3.74, 19.908], [6.586, 8.885, 19.967], [8.341, 0.187, 21.94], [0.367, 0.186, 21.751], [5.616, 0.186, 21.74], [-0.219, 5.321, 18.283], [9.452, 5.44, 22.226], [1.277, 8.948, 16.857], [3.288, 1.905, 19.985], [5.358, 7.393, 15.081], [6.463, 7.229, 18.097], [4.974, 8.732, 16.296], [7.009, 3.776, 13.074], [9.474, 8.599, 11.83], [8.817, 0.26, 18.308], [7.941, 3.754, 16.468], [8.813, 3.731, 18.321], [3.394, 3.895, 12.386], [8.744, 2.028, 16.446], [4.962, 1.897, 17.833], [2.935, 9.113, 16.179], [9.42, 7.204, 18.351], [8.659, 6.236, 14.741], [1.522, 6.292, 15.343], [1.827, 4.66, 14.486], [3.8, 3.87, 18.104], [4.952, 0.519, 13.941], [7.023, 7.783, 11.443], [5.151, 8.2, 13.306], [8.593, 6.258, 12.899], [6.858, 10.284, 14.587]]}, "run_times": ["melt and quench of 2 cells with the learned potential PET-MAD, 64 runs (168 atoms): 2,931 to 5,860 s each on 4 vCPUs (AMD EPYC).", "r²SCAN relaxation, 128 runs (168 atoms): 215 to 11,271 s each on 16 vCPUs (AMD EPYC, Intel Xeon).", "HSE06 single point, 4 runs (168 atoms): 455 to 694 s each on 16 vCPUs (AMD EPYC)."]}